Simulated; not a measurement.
{"formula": "Sc5Au4Zn", "space_group": "P4/mmm", "property": "Bader charges", "method": {"name": "r²SCAN, with Bader's analysis of the density", "program": "our DFT code", "known_error": "In our tests on over 100 crystals, our DFT code's and VASP's mean charges of an element differed by 0.01 e in the median, and by about 0.3 e at most, in perchlorates, where our DFT code's match a calculation with all the electrons."}, "notes": ["Sites are numbered by element in the order of the structure's list, and are given only where an element's atoms differ by 0.05 e or more.", "A Bader charge is not an oxidation state: in a salt it's usually smaller, and in an alloy it also counts how the atoms share the space.", "Our own script averages the atoms' charges, and gives any maximum of the density on a bond between two like atoms of a non-metal or metalloid to those atoms.", "Electrons between the atoms, as in an electride, count as an atom's unless the density has a maximum there.", "The values leave out spin–orbit coupling."], "values": {"mean_charges_e": {"Sc": 1.62, "Au": -1.7, "Zn": -1.3}, "charges_of_unlike_sites_e": {"Sc1": 1.66, "Sc2": 1.66, "Sc3": 1.55, "Au1": -1.67, "Au2": -1.73}, "mean_basin_volumes_Å3": {"Sc": 11.2, "Au": 28.0, "Zn": 23.7}}, "structure": {"cell": {"a": 3.388, "c": 16.714}, "sites": [["Sc", "1a", 0, 0, 0], ["Sc", "2g", 0, 0, 0.2018], ["Sc", "2g", 0, 0, 0.4027], ["Au", "2h", 0.5, 0.5, 0.1019], ["Au", "2h", 0.5, 0.5, 0.3051], ["Zn", "1d", 0.5, 0.5, 0.5]], "relaxed_in": "r²SCAN", "starting_structure": "a calculated one from the Alexandria database"}, "ground_state": {"method": "r²SCAN", "program": "our DFT code", "energy_above_hull_meV_per_atom": 6, "magnetic_order": "none"}, "run_times": {"this_property": ["Our DFT code, r²SCAN single point with Bader charges (10 atoms, 484 k-points): 28 s on 4 vCPUs (AMD EPYC)."]}}